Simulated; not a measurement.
{"formula": "SbAsTeSe2", "space_group": "R3m", "property": "point defect", "of": {"defect": "Te on Se's site", "site": ["Se", "3a", 0, 0, 0.3875]}, "method": {"name": "HSE06 supercell at one k-point, with the atoms held where r²SCAN+rVV10 left them after a search in PBEsol, and corrected for its size", "program": "VASP 6.6.1, with our DFT code for the band gap and the permittivities, and pydefect 0.10.1 for the correction"}, "notes": ["An electron that might trap itself beside it wasn't sought. Only the nearest neighbours are listed, so longer bonds may be left out.", "The remaining notes are on the crystal's structure and ground state.", "The ground state's two gaps alone don't show whether spin–orbit coupling has inverted the bands.", "Without spin–orbit coupling, a narrow gap in r²SCAN+rVV10 of a compound of Sb, Te, Hg or Tl can be too wide as well as too narrow.", "With spin–orbit coupling a gap in r²SCAN+rVV10 is usually too narrow, unless the bands are inverted, so it needn't be nearer the real one than the gap without."], "values": {"host_band_gap_eV": 0.48, "stable_charges": [0], "transition_levels": []}, "structure": {"cell": {"a": 3.994, "c": 29.117}, "sites": [["Sb", "3a", 0, 0, 0], ["As", "3a", 0, 0, 0.2115], ["Te", "3a", 0, 0, 0.8235], ["Se", "3a", 0, 0, 0.3875], ["Se", "3a", 0, 0, 0.6035]], "relaxed_in": "r²SCAN+rVV10", "starting_structure": "a calculated one, made by putting other elements into a structure from the Materials Project or the Crystallography Open Database and relaxing it with the learned potential PET-OMat"}, "ground_state": {"method": "r²SCAN+rVV10", "program": "our DFT code", "energy_above_hull_meV_per_atom": 6, "magnetic_order": "none"}, "notes_on_the_results": {"notes": ["Charges from +2 to −2 were calculated, in a supercell of 50 atoms whose images lie 10.6 Å apart. There, at one mean-value k-point, away from Γ, VASP relaxed 16 defect structures with PBEsol, and then, with r²SCAN+rVV10, the best at each charge that the defect held. A relaxation stops, often at its first step in the second functional, once it is predicted to gain under 4 meV more in the first or 8 meV in the second, and that gain is counted. One that runs out of steps may have up to 50 meV left. The size correction (after Kumagai and Oba) uses a static permittivity of 20 to over 200 by axis, from our DFT code's perturbation theory with r²SCAN. That functional gives this crystal a direct gap of only 0.30 eV, so the permittivity is a rough one, from a coarse k-mesh that avoids the points of high symmetry. Of two sites it is on the one that is lowest at a charge of 0, by 0.19 eV in PBEsol. Its other charges were started only there, and on another site its levels may differ.", "VASP then ran HSE06 on one of the defect's structures and on the perfect cell, with the atoms held. Those are the states that were stable in r²SCAN or might become so, and the hybrid hasn't tested any other charge. The valence-band top is the perfect cell's highest level, moved by r²SCAN's step from its k-point to the true top, and the gap of 0.5 eV is HSE06's by our DFT code. These values leave out spin–orbit coupling, which narrows the ground state's gap by 0.13 eV.", "The defect is neutral at every Fermi level, with no level found in the gap. No positive state was found to be stable in the gap. No negative state was found to be stable in the gap.", "Counting from the valence-band top, the study from r²SCAN+rVV10's energies, in the same gap, has no level in the gap.", "At a charge of 0, it has 3 Sb at 2.94 to 2.98 Å and 1 Te at 3.59 Å, where Se had 3 Sb at 2.79 Å and 1 Te at 3.78 Å."], "on_the_method": {"known_error": "This sort of defect wasn't checked systematically, but donors' levels deeper than 0.1 eV were 0.3 eV from measured ones on average, and anion vacancies' 0.5 eV."}}, "run_times": {"this_property": ["Our DFT code, r²SCAN single point, 2 runs (5 atoms): 6 s (100 k-points) and 8 s (392 k-points) on 4 vCPUs (AMD EPYC).", "Our DFT code, r²SCAN single point with band energies, 3 runs (5 atoms, 200 k-points): from 6 s (bands at 3 k-points) to 18 s (bands at 104 k-points) on 4 vCPUs (AMD EPYC), summing to 32 s.", "Our DFT code, HSE06 single point with band energies (5 atoms, 121 k-points, bands at 6 k-points): 71 s on 16 vCPUs (Intel Xeon).", "Our DFT code, r²SCAN single point with band energies (5 atoms, 169 k-points, bands at 4 k-points): 5 s on 4 vCPUs (AMD EPYC 9R45).", "Our DFT code, r²SCAN DFPT permittivity and Born charges with their ground state (5 atoms, 100 k-points): 3.9 min on 4 vCPUs (AMD EPYC 9R45).", "Our DFT code, r²SCAN DFPT Γ-point phonons with their ground state (5 atoms, 100 k-points): 17 min on 4 vCPUs (Intel Xeon Platinum 8375C).", "pydefect, finite-size charge corrections, 12 runs: 2 to 4 s each on 4 vCPUs (AMD EPYC), summing to 36 s.", "Its runs, timed or not, include those on the perfect crystal, and the semilocal search for the defect's structures."]}}